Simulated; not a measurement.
{"formula": "Cd2SnCl8", "space_group": "I-42m", "property": "band gap", "method": {"name": "HSE06, without phonons or spin–orbit coupling, but for the values that name the coupling", "program": "dft"}, "notes": ["The change that spin–orbit coupling makes to the gap is from HSE06 made self-consistent with it."], "caution": "The crystal's structure or ground state is in some doubt; see the notes after the results.", "structure": {"cell": {"a": 5.626, "c": 20.3}, "sites": [["Cd", "4e", 0, 0, 0.2398], ["Sn", "2a", 0, 0, 0], ["Cl", "8i", 0.2389, 0.2389, 0.0638], ["Cl", "8i", 0.2346, 0.2346, 0.3219]], "relaxed_in": "r²SCAN+rVV10", "starting_structure": "a calculated one from the Open Quantum Materials Database"}, "values": {"band_gap_eV": 4.43, "gap_type": "direct", "valence_top_at": "Γ", "conduction_bottom_at": "Γ", "least_direct_gap_eV": 4.43, "band_gap_with_spin_orbit_eV": 4.39, "least_direct_gap_with_spin_orbit_eV": 4.39}, "ground_state": {"method": "r²SCAN+rVV10", "program": "dft", "energy_above_hull_meV_per_atom": 68, "band_gap_eV": 3.52, "band_gap_with_spin_orbit_eV": 3.49, "magnetic_order": "none"}, "notes_on_the_results": {"notes": ["The remaining notes are on the crystal's structure and ground state.", "The crystal's relaxation moved far from the starting structure."], "on_the_method": {"known_error": "In our tests on ten ionic halides to which it gave 4 to 6 eV, HSE06 was 1.1 to 2.6 eV narrower than the measured band gap."}}, "run_times": {"this_property": ["HSE06 single point with band energies (11 atoms, 25 k-points, bands at 5 k-points): 23 s on 16 vCPUs (Intel Xeon).", "HSE06 single point (11 atoms, 3×3×3 k-mesh): 9 s on 16 vCPUs (Intel Xeon).", "HSE06+SOC single point (11 atoms, 3×3×3 k-mesh): 77 s on 16 vCPUs (Intel Xeon).", "Together these used 29 vCPU-minutes."]}}